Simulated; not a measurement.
{"formula": "La6Ir3Pd", "space_group": "P2_1/m", "property": "orbital make-up of the electronic states", "method": {"name": "r²SCAN, with Löwdin's projections of the states", "program": "our DFT code", "known_error": "In our tests on 61 crystals, our DFT code and VASP agreed within 0.05 eV on a centre and 1 point on a share nine times in ten, but another choice of orbitals often changes a share by 10 to 60% of itself, and typically moves a centre by 0.1 eV, or by 0.3 for an early metal's d and 0.7 for a metal's p."}, "notes": ["Our DFT code projects the states on free atoms' orbitals, made orthogonal by Löwdin's method, and our own script averages over energy, so counts and shares are approximate.", "A shell's centre is the mean energy of the middle 80% of its filled states, over all its element's atoms, and its marks are the means around their 10% and 90% points. Its count includes its share of the bonds, so a formally empty shell has one too.", "Energies are from the Fermi level, and states are counted down to −12 eV, or −17 for La 5d. A shell may have gaps between its marks, so its centre is a mean and needn't be a level. Weight in a distant band can pull a mark far out, and the centre too.", "Densities of states are of both spins, and are converged to about 5%, except beside narrow peaks and in dips. Those at the Fermi level are averaged over about 0.1 eV, so beside a steep edge they take in its tail.", "The rest of the states lies in shells that aren't named, such as most elements' outer s, or in no orbital, as between the atoms. Most metals' empty p shells aren't projected on, so their neighbours' counts and shares take in part of that weight.", "The d shell of La is wide enough to take in part of the neighbours' states, so its weight in the filled states and at the Fermi level can be too high.", "The f shell of La is empty in the free atom, so its count is mixed in from other states, and its weight in the filled states and at the Fermi level depends much on the projection.", "These states are calculated without spin–orbit coupling, which would split Ir 5d."], "values": {"filled_shells": {"La 5d": {"electrons_per_atom": 2.1, "centre_eV": -2.31, "lower_mark_eV": -3.6, "upper_mark_eV": -0.3}, "La 4f": {"electrons_per_atom": 0.2, "centre_eV": -2.32, "lower_mark_eV": -3.3, "upper_mark_eV": -0.4}, "Ir 5d": {"electrons_per_atom": 8.0, "centre_eV": -2.72, "lower_mark_eV": -3.4, "upper_mark_eV": -2.2}, "Pd 4d": {"electrons_per_atom": 9.3, "centre_eV": -3.08, "lower_mark_eV": -3.5, "upper_mark_eV": -2.6}}, "states_at_the_fermi_level_per_eV_per_atom": 0.63, "mean_states_per_eV_per_atom_in_ranges_from_the_fermi_level": {"−1.5 to 0 eV": 0.46, "−0.3 to 0 eV": 0.63, "0 to 0.3 eV": 0.68, "0 to 1.5 eV": 1.16}, "shares_at_the_fermi_level_percent": {"La 5d": 64, "La 4f": 6, "Ir 5d": 5, "Pd 4d": 2, "the rest": 23}, "states_at_the_fermi_level_per_eV_per_atom_of_its_element": {"La 5d": 0.67, "La 4f": 0.063, "Ir 5d": 0.11, "Pd 4d": 0.11}}, "structure": {"cell": {"a": 12.132, "b": 4.241, "c": 12.199, "beta": 110.15}, "sites": [["La", "2e", 0.0495, 0.25, 0.3885], ["La", "2e", 0.2338, 0.25, 0.7732], ["La", "2e", 0.4057, 0.25, 0.5695], ["La", "2e", 0.4446, 0.25, 0.1035], ["La", "2e", 0.7395, 0.25, 0.7296], ["La", "2e", 0.903, 0.25, 0.054], ["Ir", "2e", 0.4213, 0.25, 0.3396], ["Ir", "2e", 0.6698, 0.25, 0.0564], ["Ir", "2e", 0.9958, 0.25, 0.7909], ["Pd", "2e", 0.8082, 0.25, 0.4395]], "relaxed_in": "r²SCAN", "starting_structure": "a calculated one from the Alexandria database"}, "ground_state": {"method": "r²SCAN", "program": "our DFT code", "energy_above_hull_meV_per_atom": 3, "magnetic_order": "none"}, "notes_on_the_results": {"notes": ["Within 1.5 eV of the Fermi level the density of states, per eV and atom and averaged over about 0.1 eV, is highest (1.56) at the upper end of that range. Within 1.5 eV of the Fermi level it is lowest (0.092) at the lower end of that range."]}, "run_times": {"this_property": ["Our DFT code, r²SCAN single point with density of states (20 atoms, 81 k-points, 576-point k-mesh for the density of states): 3.1 min on 16 vCPUs (AMD EPYC)."]}}